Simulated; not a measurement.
{"formula": "NH3", "space_group": "P2_13", "property": "Bader charges", "method": {"name": "r²SCAN+rVV10, with Bader's analysis of the density", "program": "our DFT code", "known_error": "In our tests on over 100 crystals, our DFT code's and VASP's mean charges of an element differed by 0.01 e in the median, and by about 0.3 e at most, in perchlorates, where our DFT code's match a calculation with all the electrons."}, "notes": ["A Bader charge is not an oxidation state: in a salt it's usually smaller, and in an alloy it also counts how the atoms share the space.", "Our own script averages the atoms' charges, and gives any maximum of the density on a bond between two like atoms of a non-metal or metalloid to those atoms.", "The remaining notes are on the crystal's structure and ground state.", "One of its competing phases is an azide, and r²SCAN makes azides too stable beside N₂. So an azide can seem stable though the real one would release energy by giving off N₂.", "In a crystal of molecules, the gap in r²SCAN+rVV10 was typically 35 to 45% narrower than by G₀W₀ in our tests."], "structure": {"cell": {"a": 4.889}, "sites": [["N", "4a", 0.0337, 0.0337, 0.0337], ["H", "12b", 0.0218, 0.3593, 0.3665]], "relaxed_in": "r²SCAN+rVV10", "starting_structure": "a calculated one from the Materials Project"}, "values": {"mean_charges_e": {"N": -1.2, "H": 0.4}, "mean_basin_volumes_Å3": {"N": 18.2, "H": 3.7}}, "ground_state": {"method": "r²SCAN+rVV10", "program": "our DFT code", "energy_above_hull_meV_per_atom": 0, "magnetic_order": "none"}, "run_times": {"this_property": ["Our DFT code, r²SCAN+rVV10 single point with Bader charges (16 atoms, 432 k-points): 10 s on 4 vCPUs (AMD EPYC)."]}}